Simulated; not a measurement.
{"material": "amorphous SiO₂/largely crystalline HfO₂ with an oxide layer of 50% Be and 50% Mg, at 10.9×10¹⁴ cations/cm²", "family": "thinner and thicker dipole layers between amorphous silica and largely crystalline hafnia", "design": {"dopant": "Be", "codopant": "Mg", "share": 50, "cations": 12}, "added_cations_1e14_per_cm2": {"Be": 5.44, "Mg": 5.44}, "method": "Learned potentials made this structure. NEP89 quenched the two films, and PET-MAD relaxed them, and then, with every mass set to 25 u, melted the middle of the stack at 5000 K, held it at 3200 K for 4.5 ps, cooled it to 1400 K in 9 ps and then to 100 K, and relaxed it. r²SCAN at 500 eV (PAW, Γ point, dipole correction) then relaxed it for up to 12 steps, towards 0.12 eV/Å. Atoms tagged 0 stayed where the potentials put them, and those tagged 2 moved as one body. The undoped stacks' and crystalline oxides' values were calculated beforehand in the DFT code, with the same PAW files. A threshold shift is the vacuum step of a blank, which is the same stack with a layer of HfO₂, less this stack's. The blank's layer has as many cations as this one. What HSE06 adds to the blank is taken from a blank with eight. No cell was tested for whether bonds still join the silica to the hafnia.", "check_against_measurements": "At this dose the method failed its check. With La, Al and Y, mean shifts from the blank were 0.37 V off, where predicting no shift gives 0.29, though the three came out in the measured order. From the stack with no layer, which wasn't the check's zero, they were 0.20 V off. The measured values were interpolated or scaled from other doses, and the other elements and quantities are unchecked at this one. No measured shift was compared for Be. Measured with Mg alone, in other stacks: −0.2 V (Ritzenthaler et al., ICICDT 2015) and −0.5 V (Sato et al., VLSI Symposium 2008), both at unknown doses.", "limits": "There is no silicon channel, gate metal or fixed charge, and the layer was put at the interface by hand. The potentials have no explicit long-range electrostatics. PET-MAD's energies favour large dipoles more than r²SCAN's do, so it probably exaggerates differences between layers. The slab's free faces can set its gap. The melt's height is fixed by an assumed volume for each oxide, which the added thickness mostly repeats.", "note": "This is one small glass. Its step scatters from glass to glass by 0.6 to 1.2 V, depending on the layer, so only the mean of many is a prediction. A state's shares are as the DFT code divides it among the atoms, and another division would give other shares.", "zero_of_the_shifts": "The blank only adds HfO₂ to HfO₂, which should shift nothing, yet its vacuum step lies 0.41 ± 0.05 V from that of the stack with no layer, for an unknown cause. So the zero of these shifts is unsure by about that much, and those from the blank were mostly more negative than the measured ones. This layer's mean shift is negative from the blank and positive from the stack with no layer, so the calculation doesn't show which way it moves a threshold.", "threshold_shift_of_all_cells_V": {"mean": -0.399, "standard_error": 0.084, "cells": 128, "mean_from_the_stack_with_no_layer": 0.011}, "r2SCAN": {"vacuum_step_hafnia_less_silica_eV": -1.223, "slab_gap_eV": 4.172, "highest_filled_state_shares": {"Si": 0.03, "O": 0.94, "Hf": 0.0, "Mg": 0.02, "Be": 0.0}, "lowest_empty_state_shares": {"Si": 0.0, "O": 0.4, "Hf": 0.6, "Mg": 0.0, "Be": 0.0}, "threshold_shift_V": -0.629, "largest_force_left_eV_per_angstrom": 0.094, "dopants": {"Be": {"effective_coordination_number": 3.61, "oxygen_bond_angstrom": 1.615, "share_of_its_oxygens_on_Si": 0.37, "share_of_its_oxygens_on_Hf": 0.74}, "Mg": {"effective_coordination_number": 4.15, "oxygen_bond_angstrom": 2.001, "share_of_its_oxygens_on_Si": 0.59, "share_of_its_oxygens_on_Hf": 0.45}}, "Si_O_Si_bridges": 41, "oxygens_on_one_Si": 14, "O_O_bonds": 0}, "structure_from_the_learned_potentials": {"cell_angstrom": [10.5, 10.5, 28.0], "elements": "Si O O O O O O Si O Si O O Si O Si Si O O O O O O O Si O Si Si Si O Si O O Si O Si O O O Si Si O O O O O O Si Si O O O O O O Si Si O O O O O Si Si O O O O Si O Si O Si Hf O O Hf O O Hf Hf Hf O O Hf O O Hf O O O O O O Hf Hf O O Hf O O O O O O O O Hf O O Hf O O Hf Hf O O Hf O O O O O O Hf O Hf O O O Hf O O O Hf Hf Hf Hf O O O O O Hf Hf O Mg O Be Be O Be O O O Mg O O Mg Be Be Mg Mg O O O Be Mg O", "tags": "111010101010111010011001010101100011111010010110000111001101001101000001211112221112221121212212111211121112221221221211222121111212212121212222111111111111111111111111", "positions_angstrom": [[7.964, 5.745, 11.77], [4.245, 9.647, 9.742], [5.426, 2.116, 14.511], [4.388, 4.452, 5.941], [5.481, 4.955, 14.575], [7.135, 4.186, 5.874], [1.7, 0.345, 10.92], [8.097, 5.47, 6.25], [1.136, 4.339, 13.905], [2.338, 1.19, 5.686], [6.101, 1.045, 9.709], [5.652, 2.505, 7.319], [4.882, 8.126, 9.388], [7.399, 5.214, 10.381], [8.116, 3.115, 13.468], [0.326, 8.301, 8.311], [8.07, 8.934, 11.678], [5.387, 7.601, 7.919], [7.51, 8.94, 6.852], [6.089, 8.1, 10.461], [3.513, 3.559, 15.693], [2.685, 3.723, 7.654], [7.8, 0.941, 7.443], [0.685, 1.67, 10.808], [9.202, 10.196, 5.297], [0.69, 2.836, 13.573], [0.176, 9.542, 5.628], [4.643, 3.568, 14.479], [9.549, 5.746, 5.549], [4.507, 0.723, 10.144], [0.136, 8.874, 11.607], [5.148, 8.707, 5.657], [6.307, 1.23, 8.091], [0.181, 9.492, 7.243], [1.492, 9.25, 10.833], [3.824, 7.011, 9.84], [9.514, 8.24, 9.331], [2.679, 8.442, 11.627], [7.43, 4.547, 8.883], [5.132, 10.328, 5.914], [9.258, 6.64, 11.459], [1.743, 5.409, 5.714], [5.978, 4.854, 8.155], [9.614, 2.483, 13.558], [0.517, 6.892, 7.52], [3.559, 1.762, 9.33], [2.984, 6.794, 11.219], [0.481, 6.482, 5.946], [0.49, 7.967, 5.161], [2.345, 2.781, 5.228], [3.814, 0.568, 5.368], [1.801, 5.776, 11.038], [1.532, 8.698, 9.312], [1.539, 1.885, 14.607], [2.765, 4.144, 6.083], [6.256, 7.944, 6.588], [7.67, 3.0, 9.126], [5.654, 8.87, 13.106], [8.501, 5.274, 7.825], [4.605, 0.902, 11.78], [6.557, 0.323, 5.251], [7.849, 10.387, 6.182], [6.623, 8.23, 11.973], [9.664, 1.329, 10.916], [1.267, 0.123, 5.056], [1.063, 2.473, 9.439], [5.297, 0.058, 7.539], [2.272, 2.344, 8.399], [1.971, 1.234, 7.269], [5.749, 4.013, 6.765], [7.004, 6.656, 5.97], [9.342, 8.18, 10.957], [9.975, 2.196, 22.509], [9.695, 2.136, 16.91], [1.962, 4.146, 19.305], [8.435, 3.737, 17.215], [4.807, 0.58, 18.704], [3.577, 3.944, 22.935], [2.135, 7.443, 21.414], [4.726, 5.692, 22.501], [0.503, 5.805, 18.839], [1.262, 2.634, 12.041], [3.309, 7.44, 15.453], [9.974, 5.695, 22.517], [5.975, 5.694, 20.916], [6.017, 0.442, 22.883], [6.028, 2.164, 18.851], [6.948, 5.253, 17.079], [8.826, 7.446, 22.944], [4.715, 3.736, 18.649], [8.829, 0.452, 22.943], [1.975, 2.493, 17.366], [8.827, 3.943, 22.939], [4.724, 9.19, 22.507], [6.217, 9.307, 18.706], [0.725, 9.188, 20.932], [7.492, 0.493, 15.134], [3.07, 4.406, 17.623], [7.458, 9.408, 17.183], [0.768, 3.946, 22.882], [6.748, 7.402, 19.22], [1.816, 7.397, 19.356], [7.258, 3.9, 19.221], [3.253, 9.192, 21.12], [10.0, 0.228, 18.465], [4.547, 8.816, 17.558], [1.723, 8.544, 15.274], [8.504, 2.196, 21.12], [0.769, 0.445, 22.882], [7.39, 7.445, 21.41], [6.943, 2.189, 17.077], [3.577, 7.443, 22.934], [9.976, 9.194, 22.519], [5.928, 5.566, 18.76], [8.504, 9.197, 21.132], [3.249, 5.693, 21.118], [3.249, 10.407, 17.716], [0.732, 2.194, 20.926], [9.858, 7.418, 18.531], [1.953, 0.409, 19.228], [0.723, 5.698, 20.93], [3.256, 2.192, 21.125], [6.018, 3.95, 22.882], [0.477, 2.118, 18.632], [3.578, 0.441, 22.938], [0.504, 8.973, 18.862], [7.626, 3.266, 15.001], [7.236, 0.501, 19.358], [9.149, 5.143, 15.944], [7.392, 0.446, 21.415], [3.236, 0.792, 15.938], [8.502, 5.696, 21.129], [6.017, 7.44, 22.878], [7.299, 5.889, 15.206], [7.388, 3.946, 21.41], [8.862, 0.246, 16.586], [4.724, 2.193, 22.514], [10.078, 9.512, 15.6], [5.978, 2.2, 20.931], [5.83, 7.329, 15.651], [0.768, 7.445, 22.892], [5.978, 9.189, 20.925], [2.139, 3.943, 21.409], [2.141, 0.442, 21.411], [4.103, 3.341, 12.955], [3.923, 9.7, 12.615], [0.371, 7.278, 14.7], [2.438, 0.647, 14.622], [2.515, 2.273, 15.923], [7.047, 2.396, 12.445], [6.765, 1.879, 15.418], [6.851, 6.69, 12.532], [4.305, 6.094, 17.654], [9.916, 3.979, 18.647], [2.513, 4.502, 12.347], [1.435, 5.508, 17.064], [1.718, 9.116, 17.206], [7.862, 1.848, 10.634], [4.47, 7.41, 16.629], [5.333, 2.104, 12.776], [0.459, 5.462, 15.328], [4.632, 6.764, 14.123], [8.277, 4.695, 12.976], [3.782, 6.26, 12.514], [2.445, 9.842, 13.91], [9.603, 8.137, 14.981], [6.807, 9.036, 15.197], [8.202, 7.646, 14.794]]}, "structure_after_r2SCAN": {"cell_angstrom": [10.5, 10.5, 28.0], "elements": "Si O O O O O O Si O Si O O Si O Si Si O O O O O O O Si O Si Si Si O Si O O Si O Si O O O Si Si O O O O O O Si Si O O O O O O Si Si O O O O O Si Si O O O O Si O Si O Si Hf O O Hf O O Hf Hf Hf O O Hf O O Hf O O O O O O Hf Hf O O Hf O O O O O O O O Hf O O Hf O O Hf Hf O O Hf O O O O O O Hf O Hf O O O Hf O O O Hf Hf Hf Hf O O O O O Hf Hf O Mg O Be Be O Be O O O Mg O O Mg Be Be Mg Mg O O O Be Mg O", "tags": "111010101010111010011001010101100011111010010110000111001101001101000001211112221112221121212212111211121112221221221211222121111212212121212222111111111111111111111111", "positions_angstrom": [[7.964, 5.733, 11.721], [4.22, 9.631, 9.713], [5.393, 2.064, 14.377], [4.388, 4.452, 5.941], [5.464, 4.887, 14.438], [7.135, 4.186, 5.874], [1.708, 0.307, 10.848], [8.097, 5.47, 6.25], [1.112, 4.293, 13.781], [2.338, 1.19, 5.686], [6.094, 1.024, 9.699], [5.652, 2.505, 7.319], [4.853, 8.11, 9.366], [7.391, 5.219, 10.341], [8.094, 3.067, 13.353], [0.326, 8.301, 8.311], [8.055, 8.914, 11.649], [5.387, 7.601, 7.919], [7.51, 8.94, 6.852], [6.057, 8.083, 10.44], [3.469, 3.502, 15.535], [2.685, 3.723, 7.654], [7.8, 0.941, 7.443], [0.669, 1.608, 10.728], [9.202, 10.196, 5.297], [0.662, 2.794, 13.463], [0.176, 9.542, 5.628], [4.61, 3.514, 14.338], [9.549, 5.746, 5.549], [4.493, 0.702, 10.107], [0.14, 8.853, 11.598], [5.148, 8.707, 5.657], [6.307, 1.23, 8.091], [0.181, 9.492, 7.243], [1.494, 9.212, 10.814], [3.791, 6.987, 9.764], [9.51, 8.259, 9.319], [2.677, 8.385, 11.584], [7.434, 4.533, 8.864], [5.132, 10.328, 5.914], [9.255, 6.634, 11.428], [1.743, 5.409, 5.714], [5.978, 4.854, 8.155], [9.59, 2.44, 13.423], [0.517, 6.892, 7.52], [3.555, 1.768, 9.325], [2.949, 6.742, 11.131], [0.481, 6.482, 5.946], [0.49, 7.967, 5.161], [2.345, 2.781, 5.228], [3.814, 0.568, 5.368], [1.753, 5.741, 10.943], [1.544, 8.658, 9.297], [1.492, 1.833, 14.493], [2.765, 4.144, 6.083], [6.256, 7.944, 6.588], [7.675, 2.987, 9.108], [5.639, 8.832, 13.062], [8.501, 5.274, 7.825], [4.59, 0.856, 11.738], [6.557, 0.323, 5.251], [7.849, 10.387, 6.182], [6.616, 8.202, 11.936], [9.662, 1.207, 10.816], [1.267, 0.123, 5.056], [1.031, 2.466, 9.391], [5.297, 0.058, 7.539], [2.272, 2.344, 8.399], [1.971, 1.234, 7.269], [5.749, 4.013, 6.765], [7.004, 6.656, 5.97], [9.339, 8.178, 10.94], [9.902, 2.111, 22.322], [9.65, 2.058, 16.733], [1.908, 4.087, 19.125], [8.383, 3.664, 17.047], [4.744, 0.509, 18.535], [3.504, 3.86, 22.748], [2.062, 7.359, 21.227], [4.652, 5.608, 22.315], [0.434, 5.724, 18.652], [1.236, 2.58, 11.944], [3.261, 7.388, 15.286], [9.9, 5.61, 22.33], [5.902, 5.609, 20.73], [5.944, 0.358, 22.696], [5.967, 2.083, 18.673], [6.904, 5.177, 16.915], [8.752, 7.362, 22.757], [4.662, 3.66, 18.457], [8.756, 0.367, 22.757], [1.924, 2.422, 17.205], [8.753, 3.859, 22.752], [4.651, 9.106, 22.32], [6.157, 9.226, 18.522], [0.652, 9.104, 20.745], [7.451, 0.428, 14.96], [3.018, 4.347, 17.455], [7.403, 9.335, 17.01], [0.695, 3.862, 22.695], [6.687, 7.323, 19.036], [1.749, 7.311, 19.169], [7.199, 3.815, 19.045], [3.18, 9.107, 20.933], [9.944, 0.14, 18.285], [4.487, 8.754, 17.38], [1.669, 8.48, 15.104], [8.431, 2.112, 20.933], [0.696, 0.36, 22.695], [7.317, 7.361, 21.223], [6.902, 2.095, 16.911], [3.504, 7.358, 22.747], [9.903, 9.11, 22.332], [5.87, 5.489, 18.571], [8.43, 9.113, 20.946], [3.176, 5.609, 20.932], [3.193, 10.344, 17.545], [0.658, 2.11, 20.739], [9.803, 7.341, 18.318], [1.893, 0.326, 19.049], [0.65, 5.613, 20.743], [3.182, 2.108, 20.938], [5.945, 3.865, 22.695], [0.416, 2.034, 18.448], [3.504, 0.357, 22.751], [0.45, 8.882, 18.675], [7.598, 3.19, 14.877], [7.175, 0.42, 19.173], [9.105, 5.083, 15.792], [7.318, 0.362, 21.229], [3.213, 0.746, 15.779], [8.429, 5.612, 20.942], [5.944, 7.355, 22.691], [7.274, 5.854, 15.061], [7.315, 3.862, 21.223], [8.814, 0.175, 16.42], [4.651, 2.109, 22.328], [10.04, 9.461, 15.43], [5.905, 2.115, 20.745], [5.783, 7.263, 15.521], [0.694, 7.361, 22.705], [5.905, 9.105, 20.738], [2.066, 3.858, 21.222], [2.067, 0.358, 21.224], [4.08, 3.296, 12.813], [3.921, 9.661, 12.559], [0.321, 7.225, 14.51], [2.382, 0.594, 14.494], [2.488, 2.215, 15.777], [7.03, 2.361, 12.329], [6.732, 1.806, 15.268], [6.831, 6.655, 12.481], [4.248, 6.033, 17.486], [9.862, 3.896, 18.471], [2.482, 4.439, 12.219], [1.388, 5.451, 16.889], [1.678, 9.044, 17.03], [7.872, 1.779, 10.575], [4.412, 7.353, 16.474], [5.304, 2.057, 12.669], [0.403, 5.422, 15.172], [4.603, 6.689, 14.0], [8.266, 4.656, 12.897], [3.77, 6.176, 12.393], [2.392, 9.804, 13.774], [9.569, 8.097, 14.806], [6.748, 8.979, 15.053], [8.166, 7.615, 14.651]]}, "run_times": ["melt and quench of 2 cells with the learned potential PET-MAD, 64 runs (168 atoms): 2,767 to 6,503 s each on 4 vCPUs (AMD EPYC, Intel Xeon).", "r²SCAN relaxation, 128 runs (168 atoms): 121 to 727 s each on 16 vCPUs (AMD EPYC, Intel Xeon).", "HSE06 single point, 4 runs (168 atoms): 395 to 955 s each on 16 vCPUs (AMD EPYC, Intel Xeon)."]}